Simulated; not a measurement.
{"formula": "SrCu4Au8", "space_group": "I4/mmm", "property": "Mössbauer parameters", "of": {"nucleus": "197Au"}, "method": {"name": "r²SCAN", "program": "dft", "known_error": "Those of linear gold(I) were 11 to 38% too small, and those of square-planar gold(III) up to 1.9 mm/s off, most of all where the measured one is near zero."}, "notes": ["Spin–orbit coupling is left out, which can move the gradients at and beside Au. In our tests it moved some heavy elements' by next to nothing, and Bi's in Bi₂Se₃ by over half."], "structure": {"cell": {"a": 9.142, "c": 5.291}, "sites": [["Sr", "2a", 0, 0, 0], ["Cu", "8f", 0.25, 0.25, 0.25], ["Au", "8i", 0.3412, 0, 0], ["Au", "8j", 0.2772, 0.5, 0]], "relaxed_in": "r²SCAN", "starting_structure": "a calculated one from the Alexandria database"}, "values": {"sites": {"Au1": {"isomer_shift_mm_per_s": null, "quadrupole_splitting_mm_per_s": 1.51, "Vzz_1e21_V_per_m2": 13.9, "asymmetry": 0.38, "Vzz_axis": "at right angles to c (towards a neighbouring Au)"}, "Au2": {"isomer_shift_mm_per_s": null, "quadrupole_splitting_mm_per_s": -1.69, "Vzz_1e21_V_per_m2": -15.8, "asymmetry": 0.25, "Vzz_axis": "at right angles to c"}}}, "ground_state": {"method": "r²SCAN", "program": "dft", "energy_above_hull_meV_per_atom": 5, "magnetic_order": "none"}, "notes_on_the_results": {"notes": ["The parameters are for atoms at rest. Velocities are for the γ ray of 77.3 keV. The splitting has the sign of eQVzz, for the ground level's tabulated quadrupole moment Q of +547 mb (Stone, IAEA, INDC(NDS)-0833, 2021). A site's number counts its element's sites in the structure's order.", "At Au1 the isomer shift comes out as +1.42 mm/s.", "At Au2 the isomer shift comes out as +1.89 mm/s.", "By Löwdin's projections in the DFT code, Au1's d orbitals hold 9.78 electrons, and dxy + dx²−y² − (dxz + dyz)/2 − dz² is +0.01, with z along the axis of Vzz; Au2's d orbitals hold 9.74 electrons, and dxy + dx²−y² − (dxz + dyz)/2 − dz² is +0.02, with z along the axis of Vzz. These counts move charge from anions to cations, so they compare only between sites with like neighbours, and to about 0.03 electron. A positive imbalance makes Vzz more positive, but uneven p orbitals, which aren't counted, often outweigh it.", "The isomer shift is against a source in Pt, from the density at the nucleus by a straight line that is fitted to the measured shifts of 12 sites. It misses those by nearly a fifth of their range, so the shift isn't given as a value."]}, "run_times": {"this_property": ["r²SCAN single point with electric field gradients (13 atoms, 864 k-points): 2.4 min on 4 vCPUs (Intel Xeon).", "r²SCAN single point with electric field gradients on a coarser k-mesh as a check (13 atoms, 384 k-points): 86 s on 4 vCPUs (Intel Xeon).", "r²SCAN single point (13 atoms, 384 k-points): 51 s on 4 vCPUs (Intel Xeon).", "Together these used 19 vCPU-minutes."]}}